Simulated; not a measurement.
{"material": "AuGa on O-terminated diamond(111)", "family": "contacts to diamond", "design": {"semiconductor": "diamond", "face": "(111)", "contact": "AuGa", "termination": "O"}, "name": "AuGa on O-terminated diamond(111)", "semiconductor": "diamond", "semiconductor_face": "(111)", "contact": "AuGa", "contact_structure": "relaxed from COD 9008926", "contact_space_group": "Pnma", "spin": "none, so any magnetic order is left out", "terminating_element": "O", "segregated_element": null, "method": "Periodic cells of alternating semiconductor and contact, each with two interfaces and its own orientation of the contact, which takes the strain. The learned potential PET-MAD chose each cell's endings and arrangement. Our DFT code then relaxed all but the semiconductor's middle in r²SCAN (PAW, 480 eV). A barrier joins r²SCAN's Fermi level to the bulk's HSE06 band edges through the electrostatic potential in that middle, with spin–orbit coupling in the valence edge. It and the interface energy are means of the cell's two interfaces. The interface energy is against the bulk semiconductor and the strained contact, whose strain energy is the learned potential's, at the chemical potentials given, which are in the middle of any range that is left free, and against the pure element for any added atoms. That with no reservoir has each cell at the potentials that favour it least, of those that the two crystals allow. A relaxation has settled once its forces are under 0.12 eV/Å and the next step promises under 0.03 eV, or once they are under 0.35 eV/Å and two steps have gained under 0.03 eV.", "check_against_measurements": {"summary": "This method failed its comparison with measurements on such contacts. Against published hole barriers of 38 contacts on bare or terminated diamond, it was 0.62 eV off (root mean square), and 0.31 eV too high on average. The difference between two contacts or terminations was 0.66 eV off, which ties with the 0.67 eV of predicting none. Compounds and interface energies are unchecked. That comparison came before terminated faces were made to keep their order, and a rerun of most of those cases was no better. The calculated gap is 5.30 eV, against a measured 5.47 (as quoted by Baumann and Nemanich, Journal of Applied Physics 83, 2072, 1998). So these values are this method's, and aren't known to be a real contact's.", "properties": {}}, "notes": ["the interface energy includes the added atoms' binding, against their own gas or crystal, so it can be negative", "every interface is clean and at 0 K; the search lets the outer 3 to 4 Å of each crystal mix, which for a reactive metal can take up most or all of the contact, as that may be only 11 Å thick", "the search is short and can miss the lowest arrangement, and the barriers have no image lowering or band bending", "the k-mesh is shifted to leave out the zone's centre, so states at a band's very edge aren't sampled; a negative barrier means that the Fermi level lies in the band, and its size is rough", "VASP supplied the band edges' small steps from the k-mesh to the true extrema, and the spin–orbit shift", "each face has one terminating atom for each of its outer atoms, and the search favoured arrangements that keep that layer on it under the contact"], "electron_barrier_eV": 4.17, "hole_barrier_eV": 1.13, "hse06_band_gap_eV": 5.3, "interface_energy_J_per_m2": -3.36, "interface_energy_with_no_reservoir_J_per_m2": -3.22, "values_are": "means over the cells", "cells_without_a_result": 0, "barrier_standard_error_eV": 0.37, "barrier_standard_error_is": "from the 0.52 eV by which such a contact's cells usually scatter", "chemical_potentials_against_the_elements_eV": {"C": 0.0, "Au": -0.22, "Ga": -0.22}, "cells": [{"contact_face": "(001)", "contact_strains_percent": [5.6, 4.8], "area_angstrom2": 49.4, "formula": "C198Au16Ga20O18", "electron_barrier_eV": 4.18, "hole_barrier_eV": 1.11, "interface_energy_J_per_m2": -3.48, "k_mesh": [4, 4, 1], "largest_force_eV_per_angstrom": 0.188, "relaxation_settled": true, "thickest_mixed_layer_angstrom": 0.0, "contact_atoms": 36, "contact_atoms_over_3.6_angstrom_from_the_semiconductors": 26, "structure_from_the_learned_potential": {"lattice_angstrom": [[7.553, 0.0, 0.0], [-3.777, 6.541, 0.0], [-1.592, 0.088, 38.475]], "species": ["Au", "Au", "Au", "Ga", "Au", "Ga", "Ga", "Ga", "Ga", "Ga", "O", "O", "O", "O", "O", "O", "O", "O", "O", "C", "C", "C", "C", "C", "C", "C", "C", "C", "C", "C", "C", "C", "C", "C", "C", "C", "C", "C", "C", "C", "C", "C", "C", "C", "C", "C", "C", "C", "C", "C", "C", "C", "C", "C", "C", "C", "C", "C", "C", "C", "C", "C", "C", "C", "C", "C", "C", "C", "C", "C", "C", "C", "C", "C", "C", "C", "C", "C", "C", "C", "C", "C", "C", "C", "C", "C", "C", "C", "C", "C", "C", "C", "C", "C", "C", "C", "C", "C", "C", "C", "C", "C", "C", "C", "C", "C", "C", "C", "C", "C", "C", "C", "C", "C", "C", "C", "C", "C", "C", "C", "C", "C", "C", "C", "C", "C", "C", "C", "C", "C", "C", "C", "C", "C", "C", "C", "C", "C", "C", "C", "C", "C", "C", "C", "C", "C", "C", "C", "C", "C", "C", "C", "C", "C", "C", "C", "C", "C", "C", "C", "C", "C", "C", "C", "C", "C", "C", "C", "C", "C", "C", "C", "C", "C", "C", "C", "C", "C", "C", "C", "C", "C", "C", "C", "C", "C", "C", "C", "C", "C", "C", "C", "C", "C", "C", "C", "C", "C", "C", "C", "C", "C", "C", "C", "C", "C", "C", "C", "C", "C", "C", "C", "C", "C", "C", "C", "C", "O", "O", "O", "O", "O", "O", "O", "O", "O", "Ga", "Ga", "Ga", "Ga", "Ga", "Au", "Au", "Au", "Ga", "Au", "Ga", "Ga", "Au", "Au", "Au", "Au", "Ga", "Ga", "Ga", "Ga", "Au", "Au", "Au", "Au", "Ga", "Ga"], "cartesian_positions_angstrom": [[-0.159, 4.22, -15.311], [0.792, 0.406, -15.297], [2.837, 4.326, -15.201], [2.88, 1.744, -15.383], [5.126, 0.389, -15.259], [1.283, 5.102, -13.108], [-1.124, 3.697, -13.09], [3.681, 3.689, -13.012], [5.034, 1.34, -13.021], [1.229, 0.693, -12.917], [-2.497, 4.393, -11.961], [-1.217, 2.169, -11.959], [1.266, 2.246, -11.958], [-1.186, 6.494, -11.956], [3.683, 6.484, -11.929], [3.733, 2.152, -11.934], [0.04, 4.386, -11.898], [1.255, 6.5, -11.875], [2.481, 4.371, -11.873], [1.261, 2.176, -10.579], [-1.257, 6.538, -10.579], [-3.785, 6.535, -10.562], [-2.509, 4.36, -10.531], [-1.252, 2.178, -10.53], [0.009, 4.362, -10.506], [3.777, 2.178, -10.516], [1.256, 6.533, -10.488], [2.515, 4.361, -10.488], [1.258, 0.721, -10.035], [-1.253, 5.088, -10.014], [5.041, 2.905, -10.022], [0.006, 2.903, -10.017], [6.294, 0.723, -10.007], [3.782, 5.085, -10.007], [3.771, 0.724, -10.003], [2.516, 2.901, -10.004], [1.26, 5.084, -9.978], [1.264, 0.724, -8.486], [-1.257, 5.087, -8.472], [0.005, 2.9, -8.476], [5.04, 2.903, -8.473], [6.3, 0.727, -8.47], [3.784, 5.085, -8.47], [3.774, 0.726, -8.467], [2.519, 2.897, -8.467], [1.26, 5.083, -8.453], [0.006, 1.449, -7.958], [-2.514, 5.814, -7.958], [-1.253, 3.63, -7.957], [3.78, 3.63, -7.956], [2.523, 5.812, -7.951], [2.518, 1.447, -7.953], [5.039, 1.449, -7.953], [0.001, 5.813, -7.949], [1.261, 3.627, -7.952], [0.003, 1.45, -6.417], [-1.254, 3.631, -6.416], [3.782, 3.629, -6.416], [-2.514, 5.812, -6.418], [2.522, 5.813, -6.415], [2.519, 1.448, -6.417], [5.039, 1.45, -6.414], [1.26, 3.629, -6.416], [0.002, 5.811, -6.413], [-2.513, 4.358, -5.902], [0.004, 4.357, -5.901], [-1.256, 2.178, -5.899], [7.559, -0.004, -5.905], [3.778, 2.176, -5.901], [5.038, -0.004, -5.902], [2.521, 4.357, -5.904], [-1.256, 6.537, -5.904], [1.263, 2.176, -5.901], [-2.515, 4.36, -4.36], [0.003, 4.36, -4.362], [0.003, -0.002, -4.365], [-1.256, 2.178, -4.358], [3.778, 2.178, -4.361], [2.52, -0.002, -4.364], [5.037, -0.005, -4.365], [2.52, 4.359, -4.364], [1.263, 2.18, -4.362], [5.038, 2.904, -3.85], [3.778, 5.087, -3.85], [6.296, 0.722, -3.851], [0.004, 2.906, -3.85], [-1.255, 5.086, -3.848], [1.261, 0.725, -3.85], [2.521, 2.906, -3.85], [1.262, 5.085, -3.849], [3.781, 0.723, -3.85], [5.036, 2.907, -2.313], [3.777, 5.088, -2.313], [6.294, 0.727, -2.313], [0.0, 2.907, -2.313], [-1.259, 5.088, -2.313], [1.259, 0.727, -2.313], [2.518, 2.907, -2.313], [1.259, 5.088, -2.313], [3.777, 0.727, -2.313], [-1.259, 3.634, -1.799], [-2.518, 5.814, -1.799], [0.0, 1.454, -1.799], [1.259, 3.634, -1.799], [0.0, 5.814, -1.799], [2.518, 1.454, -1.799], [3.777, 3.634, -1.799], [2.518, 5.814, -1.799], [5.036, 1.454, -1.799], [-1.259, 3.634, -0.257], [-2.518, 5.814, -0.257], [0.0, 1.454, -0.257], [1.259, 3.634, -0.257], [0.0, 5.814, -0.257], [2.518, 1.454, -0.257], [3.777, 3.634, -0.257], [2.518, 5.814, -0.257], [5.036, 1.454, -0.257], [0.0, 4.361, 0.257], [-1.259, 6.541, 0.257], [1.259, 2.18, 0.257], [2.518, 4.361, 0.257], [1.259, 6.541, 0.257], [3.777, 2.18, 0.257], [5.036, 4.361, 0.257], [0.0, 0.0, 0.257], [-1.259, 2.18, 0.257], [0.0, 4.361, 1.799], [-1.259, 6.541, 1.799], [1.259, 2.18, 1.799], [2.518, 4.361, 1.799], [1.259, 6.541, 1.799], [3.777, 2.18, 1.799], [5.036, 4.361, 1.799], [0.0, 0.0, 1.799], [-1.259, 2.18, 1.799], [1.259, 5.088, 2.313], [3.777, 0.727, 2.313], [2.518, 2.907, 2.313], [3.777, 5.088, 2.313], [6.294, 0.727, 2.313], [5.036, 2.907, 2.313], [-1.259, 5.088, 2.313], [1.259, 0.727, 2.313], [0.0, 2.907, 2.313], [1.258, 5.087, 3.851], [3.777, 0.728, 3.849], [2.52, 2.905, 3.849], [3.779, 5.087, 3.85], [6.296, 0.726, 3.852], [5.035, 2.907, 3.846], [-1.26, 5.085, 3.849], [1.258, 0.727, 3.852], [-0.0, 2.906, 3.85], [2.519, 5.812, 4.364], [2.519, 1.452, 4.36], [3.777, 3.634, 4.364], [-1.261, 3.633, 4.363], [-2.517, 5.814, 4.364], [5.035, 1.454, 4.361], [0.0, 1.454, 4.363], [-0.002, 5.815, 4.362], [1.261, 3.633, 4.362], [3.776, 3.636, 5.903], [2.518, 1.453, 5.898], [-1.26, 3.635, 5.902], [2.518, 5.812, 5.904], [0.002, 1.451, 5.904], [5.032, 1.453, 5.903], [-2.518, 5.814, 5.903], [-0.0, 5.815, 5.904], [1.26, 3.634, 5.903], [5.033, 4.359, 6.414], [6.294, 2.179, 6.419], [3.777, 6.54, 6.418], [1.261, 2.181, 6.419], [5.038, -0.0, 6.42], [3.773, 2.184, 6.419], [0.001, 4.358, 6.416], [2.516, 4.358, 6.418], [-1.261, 6.542, 6.416], [5.029, 4.354, 7.949], [0.001, 0.003, 7.957], [6.298, 2.176, 7.961], [-0.001, 4.359, 7.954], [-1.258, 6.538, 7.952], [2.517, 4.358, 7.956], [5.031, 0.0, 7.961], [3.776, 2.185, 7.959], [1.254, 2.183, 7.96], [3.772, 5.088, 8.464], [-1.266, 5.078, 8.46], [1.263, 0.732, 8.466], [5.038, 2.9, 8.471], [3.773, 0.732, 8.47], [1.258, 5.088, 8.48], [-0.002, 2.907, 8.476], [6.295, 0.722, 8.479], [2.515, 2.91, 8.476], [-1.266, 5.082, 9.985], [3.773, 5.088, 9.996], [1.262, 0.733, 10.005], [3.771, 0.722, 10.005], [1.254, 5.09, 10.019], [5.041, 2.892, 10.018], [0.001, 2.905, 10.02], [6.296, 0.718, 10.03], [2.516, 2.916, 10.023], [-2.52, 5.815, 10.481], [2.527, 1.466, 10.526], [3.796, 3.635, 10.514], [-0.03, 5.808, 10.523], [-1.262, 3.627, 10.522], [0.006, 1.45, 10.543], [5.033, 1.429, 10.549], [2.52, 5.802, 10.563], [1.246, 3.648, 10.552], [-2.546, 5.834, 11.857], [-0.189, 5.787, 11.875], [2.583, 1.509, 11.932], [3.859, 3.625, 11.932], [1.155, 3.704, 11.929], [-1.224, 3.616, 11.942], [2.609, 5.763, 11.948], [0.06, 1.438, 11.975], [4.988, 1.384, 11.966], [1.154, 6.185, 12.957], [2.468, 3.136, 12.978], [1.407, 0.667, 13.053], [6.301, 2.113, 13.054], [-2.441, 4.479, 13.057], [-2.618, 5.834, 15.149], [2.375, 2.087, 15.194], [0.408, 5.77, 15.257], [2.684, 4.682, 15.376], [5.441, 1.94, 15.356], [0.226, 1.373, 16.42], [-1.309, 4.212, 16.644], [1.236, 3.897, 17.376], [3.679, 0.96, 17.385], [6.192, 2.164, 18.258], [4.187, 5.642, 17.931], [1.313, 6.005, 18.927], [3.324, 3.142, 18.585], [0.438, 3.136, 19.828], [2.246, 0.155, 19.422], [7.029, 0.436, 20.355], [5.088, 3.999, 20.184], [-0.066, 5.325, 21.027], [2.594, 2.251, 20.954], [5.205, 1.986, 21.816], [3.466, 4.792, 22.028]]}, "structure_relaxed_in_r2scan": {"lattice_angstrom": [[7.553, 0.0, 0.0], [-3.777, 6.541, 0.0], [-1.716, -0.173, 38.552]], "species": ["Au", "Au", "Au", "Ga", "Au", "Ga", "Ga", "Ga", "Ga", "Ga", "O", "O", "O", "O", "O", "O", "O", "O", "O", "C", "C", "C", "C", "C", "C", "C", "C", "C", "C", "C", "C", "C", "C", "C", "C", "C", "C", "C", "C", "C", "C", "C", "C", "C", "C", "C", "C", "C", "C", "C", "C", "C", "C", "C", "C", "C", "C", "C", "C", "C", "C", "C", "C", "C", "C", "C", "C", "C", "C", "C", "C", "C", "C", "C", "C", "C", "C", "C", "C", "C", "C", "C", "C", "C", "C", "C", "C", "C", "C", "C", "C", "C", "C", "C", "C", "C", "C", "C", "C", "C", "C", "C", "C", "C", "C", "C", "C", "C", "C", "C", "C", "C", "C", "C", "C", "C", "C", "C", "C", "C", "C", "C", "C", "C", "C", "C", "C", "C", "C", "C", "C", "C", "C", "C", "C", "C", "C", "C", "C", "C", "C", "C", "C", "C", "C", "C", "C", "C", "C", "C", "C", "C", "C", "C", "C", "C", "C", "C", "C", "C", "C", "C", "C", "C", "C", "C", "C", "C", "C", "C", "C", "C", "C", "C", "C", "C", "C", "C", "C", "C", "C", "C", "C", "C", "C", "C", "C", "C", "C", "C", "C", "C", "C", "C", "C", "C", "C", "C", "C", "C", "C", "C", "C", "C", "C", "C", "C", "C", "C", "C", "C", "C", "C", "C", "C", "C", "C", "O", "O", "O", "O", "O", "O", "O", "O", "O", "Ga", "Ga", "Ga", "Ga", "Ga", "Au", "Au", "Au", "Ga", "Au", "Ga", "Ga", "Au", "Au", "Au", "Au", "Ga", "Ga", "Ga", "Ga", "Au", "Au", "Au", "Au", "Ga", "Ga"], "cartesian_positions_angstrom": [[-0.147, 4.34, -15.307], [0.812, 0.407, -15.323], [2.83, 4.173, -15.253], [3.018, 1.536, -15.326], [5.275, 0.33, -15.222], [1.276, 5.098, -13.151], [-1.149, 3.728, -13.119], [3.677, 3.663, -13.05], [5.057, 1.351, -13.037], [1.218, 0.7, -12.935], [-2.516, 4.408, -11.967], [-1.213, 2.184, -11.965], [1.262, 2.248, -11.956], [-1.199, 6.502, -11.955], [3.682, 6.499, -11.925], [3.739, 2.148, -11.936], [0.041, 4.382, -11.912], [1.248, 6.499, -11.893], [2.483, 4.375, -11.894], [1.252, 2.184, -10.587], [-1.265, 6.543, -10.586], [-3.793, 6.543, -10.566], [-2.522, 4.368, -10.548], [-1.257, 2.186, -10.547], [0.002, 4.368, -10.523], [3.769, 2.18, -10.532], [1.252, 6.536, -10.509], [2.507, 4.367, -10.511], [1.26, 0.724, -10.042], [-1.26, 5.088, -10.025], [5.038, 2.908, -10.032], [0.002, 2.908, -10.027], [6.292, 0.729, -10.019], [3.777, 5.088, -10.015], [3.773, 0.725, -10.015], [2.515, 2.904, -10.017], [1.257, 5.087, -9.992], [1.255, 0.726, -8.495], [-1.26, 5.087, -8.483], [-0.001, 2.907, -8.485], [5.032, 2.907, -8.485], [6.296, 0.731, -8.481], [3.779, 5.091, -8.478], [3.771, 0.731, -8.479], [2.518, 2.901, -8.479], [1.254, 5.086, -8.464], [0.001, 1.456, -7.967], [-2.514, 5.815, -7.967], [-1.262, 3.631, -7.967], [3.778, 3.635, -7.964], [2.517, 5.815, -7.963], [2.513, 1.449, -7.964], [5.037, 1.454, -7.964], [-0.004, 5.818, -7.961], [1.26, 3.629, -7.963], [0.0, 1.453, -6.424], [-1.258, 3.634, -6.424], [3.776, 3.634, -6.424], [-2.518, 5.814, -6.425], [2.518, 5.815, -6.424], [2.517, 1.453, -6.424], [5.034, 1.453, -6.423], [1.258, 3.633, -6.424], [-0.001, 5.814, -6.422], [-2.518, 4.36, -5.911], [0.0, 4.36, -5.907], [-1.259, 2.18, -5.911], [7.554, -0.0, -5.909], [3.776, 2.18, -5.909], [5.035, -0.001, -5.908], [2.517, 4.36, -5.908], [-1.26, 6.541, -5.91], [1.259, 2.18, -5.91], [-2.517, 4.36, -4.369], [-0.001, 4.36, -4.366], [0.001, -0.001, -4.368], [-1.259, 2.181, -4.369], [3.777, 2.179, -4.368], [2.517, -0.0, -4.369], [5.036, 0.0, -4.368], [2.518, 4.361, -4.367], [1.259, 2.18, -4.369], [5.035, 2.907, -3.854], [3.777, 5.087, -3.854], [6.295, 0.727, -3.855], [-0.0, 2.905, -3.854], [-1.259, 5.088, -3.853], [1.258, 0.727, -3.854], [2.518, 2.906, -3.854], [1.258, 5.088, -3.854], [3.776, 0.726, -3.854], [5.036, 2.907, -2.313], [3.777, 5.088, -2.313], [6.294, 0.727, -2.313], [0.0, 2.907, -2.313], [-1.259, 5.088, -2.313], [1.259, 0.727, -2.313], [2.518, 2.907, -2.313], [1.259, 5.088, -2.313], [3.777, 0.727, -2.313], [-1.259, 3.634, -1.799], [-2.518, 5.814, -1.799], [0.0, 1.454, -1.799], [1.259, 3.634, -1.799], [0.0, 5.814, -1.799], [2.518, 1.454, -1.799], [3.777, 3.634, -1.799], [2.518, 5.814, -1.799], [5.036, 1.454, -1.799], [-1.259, 3.634, -0.257], [-2.518, 5.814, -0.257], [0.0, 1.454, -0.257], [1.259, 3.634, -0.257], [0.0, 5.814, -0.257], [2.518, 1.454, -0.257], [3.777, 3.634, -0.257], [2.518, 5.814, -0.257], [5.036, 1.454, -0.257], [0.0, 4.361, 0.257], [-1.259, 6.541, 0.257], [1.259, 2.18, 0.257], [2.518, 4.361, 0.257], [1.259, 6.541, 0.257], [3.777, 2.18, 0.257], [5.036, 4.361, 0.257], [0.0, 0.0, 0.257], [-1.259, 2.18, 0.257], [0.0, 4.361, 1.799], [-1.259, 6.541, 1.799], [1.259, 2.18, 1.799], [2.518, 4.361, 1.799], [1.259, 6.541, 1.799], [3.777, 2.18, 1.799], [5.036, 4.361, 1.799], [0.0, 0.0, 1.799], [-1.259, 2.18, 1.799], [1.259, 5.088, 2.313], [3.777, 0.727, 2.313], [2.518, 2.907, 2.313], [3.777, 5.088, 2.313], [6.294, 0.727, 2.313], [5.036, 2.907, 2.313], [-1.259, 5.088, 2.313], [1.259, 0.727, 2.313], [0.0, 2.907, 2.313], [1.259, 5.089, 3.854], [3.777, 0.728, 3.854], [2.518, 2.907, 3.853], [3.777, 5.09, 3.854], [6.296, 0.727, 3.855], [5.036, 2.908, 3.853], [-1.258, 5.088, 3.854], [1.259, 0.727, 3.855], [0.0, 2.909, 3.854], [2.517, 5.815, 4.369], [2.517, 1.454, 4.368], [3.776, 3.636, 4.366], [-1.259, 3.635, 4.37], [-2.516, 5.815, 4.369], [5.036, 1.455, 4.369], [0.001, 1.456, 4.367], [0.0, 5.816, 4.369], [1.26, 3.636, 4.367], [3.776, 3.635, 5.907], [2.518, 1.456, 5.909], [-1.258, 3.634, 5.911], [2.518, 5.817, 5.911], [0.002, 1.456, 5.908], [5.036, 1.456, 5.911], [-2.518, 5.817, 5.91], [0.001, 5.817, 5.911], [1.259, 3.636, 5.908], [5.034, 4.361, 6.421], [6.296, 2.18, 6.425], [3.777, 6.546, 6.425], [1.26, 2.185, 6.424], [5.037, 0.004, 6.426], [3.776, 2.184, 6.424], [0.001, 4.362, 6.424], [2.517, 4.363, 6.422], [-1.258, 6.545, 6.423], [5.035, 4.361, 7.959], [0.0, 0.001, 7.966], [6.295, 2.183, 7.968], [0.0, 4.36, 7.965], [-1.26, 6.546, 7.962], [2.515, 4.368, 7.963], [5.04, 0.005, 7.969], [3.777, 2.183, 7.966], [1.263, 2.189, 7.966], [3.774, 5.087, 8.476], [-1.259, 5.086, 8.47], [1.26, 0.738, 8.474], [5.036, 2.906, 8.482], [3.779, 0.73, 8.479], [1.258, 5.094, 8.485], [0.001, 2.907, 8.485], [6.3, 0.729, 8.49], [2.522, 2.919, 8.485], [-1.261, 5.087, 9.998], [3.775, 5.094, 10.012], [1.265, 0.737, 10.01], [3.776, 0.73, 10.017], [1.253, 5.096, 10.026], [5.039, 2.901, 10.03], [0.004, 2.912, 10.029], [6.299, 0.722, 10.04], [2.522, 2.918, 10.033], [-2.516, 5.825, 10.49], [2.528, 1.466, 10.535], [3.797, 3.644, 10.532], [-0.02, 5.813, 10.545], [-1.257, 3.633, 10.536], [0.013, 1.453, 10.542], [5.039, 1.435, 10.556], [2.52, 5.805, 10.583], [1.257, 3.651, 10.565], [-2.546, 5.859, 11.864], [-0.175, 5.795, 11.897], [2.574, 1.508, 11.936], [3.865, 3.642, 11.947], [1.166, 3.713, 11.933], [-1.216, 3.632, 11.953], [2.581, 5.769, 11.967], [0.063, 1.444, 11.958], [5.003, 1.4, 11.966], [1.142, 6.244, 12.998], [2.477, 3.123, 12.984], [1.39, 0.683, 13.102], [6.33, 2.131, 13.055], [-2.425, 4.51, 13.061], [-2.546, 5.732, 15.179], [2.151, 2.108, 15.163], [0.452, 5.705, 15.316], [2.746, 4.65, 15.409], [5.691, 1.686, 15.348], [0.59, 1.078, 16.899], [-1.188, 3.933, 16.483], [1.345, 3.812, 17.414], [3.387, 0.903, 17.428], [6.059, 1.837, 18.116], [4.582, 5.297, 18.032], [1.249, 5.965, 18.862], [3.322, 3.02, 18.806], [0.272, 3.037, 19.692], [2.164, 0.121, 19.797], [6.979, 0.335, 20.388], [5.258, 3.697, 20.309], [0.072, 5.212, 21.039], [2.325, 2.327, 21.12], [5.061, 1.841, 22.059], [3.395, 4.646, 21.922]]}}, {"contact_face": "(100)", "contact_strains_percent": [4.8, 3.0], "area_angstrom2": 49.4, "formula": "C198Au16Ga20O18", "electron_barrier_eV": 4.16, "hole_barrier_eV": 1.14, "interface_energy_J_per_m2": -3.25, "rough_electron_barriers_at_the_semiconductors_upper_and_lower_faces_from_the_field_in_its_middle_eV": [4.11, 4.21], "k_mesh": [4, 4, 1], "largest_force_eV_per_angstrom": 0.185, "relaxation_settled": true, "thickest_mixed_layer_angstrom": 0.0, "contact_atoms": 36, "contact_atoms_over_3.6_angstrom_from_the_semiconductors": 27, "structure_from_the_learned_potential": {"lattice_angstrom": [[7.553, 0.0, 0.0], [-3.777, 6.541, 0.0], [-3.007, 0.808, 38.843]], "species": ["Ga", "Au", "Au", "Au", "Au", "Ga", "Ga", "Ga", "Ga", "Ga", "O", "O", "O", "O", "O", "O", "O", "O", "O", "C", "C", "C", "C", "C", "C", "C", "C", "C", "C", "C", "C", "C", "C", "C", "C", "C", "C", "C", "C", "C", "C", "C", "C", "C", "C", "C", "C", "C", "C", "C", "C", "C", "C", "C", "C", "C", "C", "C", "C", "C", "C", "C", "C", "C", "C", "C", "C", "C", "C", "C", "C", "C", "C", "C", "C", "C", "C", "C", "C", "C", "C", "C", "C", "C", "C", "C", "C", "C", "C", "C", "C", "C", "C", "C", "C", "C", "C", "C", "C", "C", "C", "C", "C", "C", "C", "C", "C", "C", "C", "C", "C", "C", "C", "C", "C", "C", "C", "C", "C", "C", "C", "C", "C", "C", "C", "C", "C", "C", "C", "C", "C", "C", "C", "C", "C", "C", "C", "C", "C", "C", "C", "C", "C", "C", "C", "C", "C", "C", "C", "C", "C", "C", "C", "C", "C", "C", "C", "C", "C", "C", "C", "C", "C", "C", "C", "C", "C", "C", "C", "C", "C", "C", "C", "C", "C", "C", "C", "C", "C", "C", "C", "C", "C", "C", "C", "C", "C", "C", "C", "C", "C", "C", "C", "C", "C", "C", "C", "C", "C", "C", "C", "C", "C", "C", "C", "C", "C", "C", "C", "C", "C", "C", "C", "C", "C", "C", "C", "O", "O", "O", "O", "O", "O", "O", "O", "O", "Ga", "Ga", "Ga", "Ga", "Au", "Au", "Au", "Au", "Ga", "Ga", "Ga", "Ga", "Au", "Au", "Au", "Au", "Ga", "Ga", "Ga", "Ga", "Au", "Au", "Au", "Au", "Ga", "Ga"], "cartesian_positions_angstrom": [[3.945, 1.133, -15.66], [6.206, 2.344, -15.223], [-3.611, 6.277, -15.209], [1.677, 2.244, -15.221], [-0.552, 5.252, -15.122], [-0.047, 1.341, -13.096], [3.691, 5.147, -13.063], [-1.283, 3.679, -13.065], [2.564, 2.659, -13.002], [0.08, 6.101, -12.928], [2.456, 4.306, -11.985], [4.999, 4.368, -11.956], [0.042, 4.396, -11.952], [3.895, 2.11, -11.956], [-1.276, 2.181, -11.935], [2.439, 0.057, -11.928], [5.22, 0.028, -11.916], [1.187, 2.177, -11.919], [-3.756, 6.526, -11.872], [3.786, 2.166, -10.573], [2.515, 0.019, -10.553], [5.064, 0.007, -10.55], [0.001, 4.372, -10.54], [2.51, 4.346, -10.557], [-2.519, 4.362, -10.537], [-1.253, 2.191, -10.526], [1.243, 2.178, -10.519], [7.553, 0.006, -10.492], [2.52, 2.899, -10.033], [5.032, 2.906, -10.024], [3.787, 0.727, -10.023], [-1.258, 5.095, -10.027], [3.773, 5.082, -10.021], [1.264, 5.088, -10.024], [-0.002, 2.915, -10.009], [1.258, 0.73, -9.992], [6.299, 0.736, -9.995], [5.037, 2.907, -8.486], [3.776, 5.079, -8.48], [3.784, 0.722, -8.485], [2.52, 2.902, -8.489], [-1.262, 5.091, -8.487], [1.262, 0.727, -8.468], [6.292, 0.732, -8.472], [-0.001, 2.91, -8.478], [1.263, 5.088, -8.485], [-0.002, 5.81, -7.969], [-1.258, 3.638, -7.963], [3.776, 3.628, -7.97], [1.26, 3.635, -7.967], [2.52, 5.815, -7.964], [5.035, 1.457, -7.961], [2.523, 1.453, -7.964], [-2.517, 5.813, -7.962], [-0.001, 1.457, -7.958], [-1.258, 3.638, -6.421], [1.262, 3.636, -6.422], [-0.0, 5.815, -6.428], [3.779, 3.634, -6.429], [2.52, 1.454, -6.423], [2.523, 5.812, -6.425], [5.034, 1.453, -6.423], [-0.001, 1.456, -6.419], [-2.517, 5.811, -6.425], [-1.264, 2.184, -5.908], [1.26, 2.181, -5.908], [2.517, -0.002, -5.91], [3.78, 2.182, -5.911], [0.001, 4.365, -5.912], [1.261, 6.538, -5.915], [0.004, -0.001, -5.91], [2.523, 4.36, -5.909], [5.037, 4.361, -5.908], [-1.257, 2.179, -4.368], [1.259, 2.185, -4.37], [1.262, 6.541, -4.37], [3.776, 2.185, -4.372], [-1.258, 6.539, -4.368], [0.006, 4.364, -4.37], [7.552, 0.004, -4.369], [2.518, 4.36, -4.369], [-2.52, 4.364, -4.369], [5.036, 2.908, -3.854], [3.774, 5.091, -3.853], [6.296, 0.727, -3.854], [0.001, 2.908, -3.855], [-1.257, 5.086, -3.854], [1.261, 0.73, -3.86], [2.518, 2.907, -3.856], [1.264, 5.089, -3.852], [3.778, 0.73, -3.859], [5.036, 2.907, -2.313], [3.777, 5.088, -2.313], [6.294, 0.727, -2.313], [0.0, 2.907, -2.313], [-1.259, 5.088, -2.313], [1.259, 0.727, -2.313], [2.518, 2.907, -2.313], [1.259, 5.088, -2.313], [3.777, 0.727, -2.313], [-1.259, 3.634, -1.799], [-2.518, 5.814, -1.799], [0.0, 1.454, -1.799], [1.259, 3.634, -1.799], [0.0, 5.814, -1.799], [2.518, 1.454, -1.799], [3.777, 3.634, -1.799], [2.518, 5.814, -1.799], [5.036, 1.454, -1.799], [-1.259, 3.634, -0.257], [-2.518, 5.814, -0.257], [0.0, 1.454, -0.257], [1.259, 3.634, -0.257], [0.0, 5.814, -0.257], [2.518, 1.454, -0.257], [3.777, 3.634, -0.257], [2.518, 5.814, -0.257], [5.036, 1.454, -0.257], [0.0, 4.361, 0.257], [-1.259, 6.541, 0.257], [1.259, 2.18, 0.257], [2.518, 4.361, 0.257], [1.259, 6.541, 0.257], [3.777, 2.18, 0.257], [5.036, 4.361, 0.257], [0.0, 0.0, 0.257], [-1.259, 2.18, 0.257], [0.0, 4.361, 1.799], [-1.259, 6.541, 1.799], [1.259, 2.18, 1.799], [2.518, 4.361, 1.799], [1.259, 6.541, 1.799], [3.777, 2.18, 1.799], [5.036, 4.361, 1.799], [0.0, 0.0, 1.799], [-1.259, 2.18, 1.799], [1.259, 5.088, 2.313], [3.777, 0.727, 2.313], [2.518, 2.907, 2.313], [3.777, 5.088, 2.313], [6.294, 0.727, 2.313], [5.036, 2.907, 2.313], [-1.259, 5.088, 2.313], [1.259, 0.727, 2.313], [0.0, 2.907, 2.313], [1.258, 5.089, 3.852], [3.778, 0.726, 3.854], [2.518, 2.91, 3.851], [3.776, 5.086, 3.852], [6.292, 0.727, 3.852], [5.038, 2.908, 3.855], [-1.26, 5.085, 3.858], [1.259, 0.728, 3.854], [-0.002, 2.906, 3.855], [-1.257, 3.633, 4.366], [3.776, 3.632, 4.364], [-2.52, 5.815, 4.364], [5.034, 1.454, 4.365], [-0.002, 5.813, 4.368], [2.519, 5.814, 4.368], [2.518, 1.456, 4.364], [-0.001, 1.452, 4.364], [1.258, 3.634, 4.365], [-1.261, 3.637, 5.905], [-2.518, 5.819, 5.907], [3.776, 3.638, 5.903], [5.034, 1.454, 5.903], [2.519, 5.818, 5.909], [-0.001, 5.819, 5.909], [2.518, 1.456, 5.907], [1.26, 3.636, 5.908], [-0.002, 1.454, 5.906], [1.26, 6.543, 6.42], [-0.002, 4.363, 6.416], [-1.26, 6.545, 6.422], [3.776, 6.544, 6.422], [5.033, 4.363, 6.418], [3.777, 2.185, 6.417], [2.521, 4.363, 6.421], [1.257, 2.182, 6.421], [6.292, 2.181, 6.418], [1.258, 6.543, 7.957], [-0.002, 4.362, 7.952], [-1.261, 6.547, 7.96], [5.036, 4.362, 7.956], [2.523, 4.362, 7.959], [3.776, 2.187, 7.957], [-0.005, 0.004, 7.964], [6.291, 2.18, 7.958], [1.256, 2.184, 7.965], [1.261, 5.085, 8.459], [-1.263, 5.094, 8.465], [-0.008, 2.906, 8.476], [3.777, 0.734, 8.472], [5.035, 2.908, 8.478], [3.784, 5.09, 8.477], [2.52, 2.91, 8.481], [6.289, 0.729, 8.483], [1.251, 0.732, 8.482], [1.259, 5.079, 9.966], [-1.256, 5.092, 9.984], [-0.009, 2.906, 10.004], [3.772, 0.733, 10.002], [5.034, 2.911, 10.01], [6.287, 0.723, 10.019], [3.786, 5.088, 10.015], [2.519, 2.907, 10.022], [1.251, 0.734, 10.029], [0.021, 5.805, 10.504], [-1.262, 3.657, 10.535], [2.507, 5.792, 10.531], [-2.502, 5.82, 10.532], [2.515, 1.457, 10.539], [1.245, 3.629, 10.542], [5.023, 1.45, 10.553], [-0.023, 1.456, 10.553], [3.786, 3.637, 10.565], [0.147, 5.741, 11.835], [-1.256, 3.799, 11.882], [2.434, 5.699, 11.888], [1.14, 3.622, 11.89], [4.953, 1.401, 11.925], [3.875, 3.676, 11.945], [2.497, 1.475, 11.949], [-2.442, 5.823, 11.952], [-0.032, 1.474, 11.98], [6.081, 2.402, 12.933], [2.476, 3.092, 12.938], [3.667, 6.381, 12.949], [-0.938, 6.492, 12.972], [2.314, 2.788, 15.338], [5.94, 2.452, 15.347], [3.46, 0.182, 15.32], [-0.027, 0.06, 15.35], [1.652, 5.161, 15.75], [-2.01, 4.876, 15.813], [4.06, 1.923, 17.163], [0.394, 1.967, 17.051], [0.271, 5.895, 18.054], [-3.431, 5.928, 18.061], [-1.559, 3.446, 18.1], [2.195, 3.557, 18.115], [5.952, 0.8, 19.137], [2.19, 0.909, 19.156], [4.074, 4.2, 19.968], [0.213, 4.139, 19.984], [3.99, 0.158, 20.985], [0.327, 0.229, 20.968], [-1.718, 2.608, 20.971], [2.161, 2.74, 21.0], [2.123, 5.22, 22.122], [-1.52, 5.224, 22.26]]}, "structure_relaxed_in_r2scan": {"lattice_angstrom": [[7.553, 0.0, 0.0], [-3.777, 6.541, 0.0], [-2.859, 0.493, 38.938]], "species": ["Ga", "Au", "Au", "Au", "Au", "Ga", "Ga", "Ga", "Ga", "Ga", "O", "O", "O", "O", "O", "O", "O", "O", "O", "C", "C", "C", "C", "C", "C", "C", "C", "C", "C", "C", "C", "C", "C", "C", "C", "C", "C", "C", "C", "C", "C", "C", "C", "C", "C", "C", "C", "C", "C", "C", "C", "C", "C", "C", "C", "C", "C", "C", "C", "C", "C", "C", "C", "C", "C", "C", "C", "C", "C", "C", "C", "C", "C", "C", "C", "C", "C", "C", "C", "C", "C", "C", "C", "C", "C", "C", "C", "C", "C", "C", "C", "C", "C", "C", "C", "C", "C", "C", "C", "C", "C", "C", "C", "C", "C", "C", "C", "C", "C", "C", "C", "C", "C", "C", "C", "C", "C", "C", "C", "C", "C", "C", "C", "C", "C", "C", "C", "C", "C", "C", "C", "C", "C", "C", "C", "C", "C", "C", "C", "C", "C", "C", "C", "C", "C", "C", "C", "C", "C", "C", "C", "C", "C", "C", "C", "C", "C", "C", "C", "C", "C", "C", "C", "C", "C", "C", "C", "C", "C", "C", "C", "C", "C", "C", "C", "C", "C", "C", "C", "C", "C", "C", "C", "C", "C", "C", "C", "C", "C", "C", "C", "C", "C", "C", "C", "C", "C", "C", "C", "C", "C", "C", "C", "C", "C", "C", "C", "C", "C", "C", "C", "C", "C", "C", "C", "C", "C", "O", "O", "O", "O", "O", "O", "O", "O", "O", "Ga", "Ga", "Ga", "Ga", "Au", "Au", "Au", "Au", "Ga", "Ga", "Ga", "Ga", "Au", "Au", "Au", "Au", "Ga", "Ga", "Ga", "Ga", "Au", "Au", "Au", "Au", "Ga", "Ga"], "cartesian_positions_angstrom": [[3.871, 1.142, -15.627], [6.161, 2.245, -15.19], [-4.007, 6.106, -15.254], [1.574, 2.208, -15.166], [-0.678, 5.243, -15.098], [-0.044, 1.348, -13.13], [3.675, 5.16, -13.045], [-1.284, 3.68, -13.089], [2.541, 2.626, -12.991], [0.077, 6.086, -12.933], [2.456, 4.292, -11.983], [4.996, 4.377, -11.965], [0.023, 4.401, -11.95], [3.888, 2.106, -11.947], [-1.274, 2.185, -11.945], [2.441, 0.063, -11.929], [5.215, 0.024, -11.917], [1.173, 2.18, -11.894], [-3.755, 6.543, -11.879], [3.78, 2.171, -10.572], [2.511, 0.018, -10.556], [5.054, 0.005, -10.553], [-0.006, 4.372, -10.544], [2.505, 4.344, -10.554], [-2.526, 4.367, -10.545], [-1.26, 2.186, -10.54], [1.233, 2.176, -10.507], [7.552, 0.007, -10.497], [2.515, 2.898, -10.032], [5.033, 2.908, -10.035], [3.783, 0.726, -10.03], [-1.263, 5.094, -10.033], [3.769, 5.081, -10.028], [1.259, 5.086, -10.03], [-0.009, 2.915, -10.011], [1.258, 0.726, -9.994], [6.294, 0.732, -10.004], [5.039, 2.911, -8.488], [3.774, 5.082, -8.482], [3.778, 0.726, -8.487], [2.515, 2.907, -8.483], [-1.264, 5.091, -8.486], [1.261, 0.729, -8.469], [6.294, 0.734, -8.472], [-0.004, 2.912, -8.475], [1.262, 5.088, -8.485], [0.0, 5.813, -7.972], [-1.258, 3.638, -7.965], [3.777, 3.631, -7.971], [1.256, 3.637, -7.966], [2.52, 5.815, -7.967], [5.034, 1.458, -7.965], [2.52, 1.454, -7.965], [-2.52, 5.816, -7.963], [0.002, 1.456, -7.958], [-1.26, 3.637, -6.425], [1.26, 3.633, -6.425], [-0.001, 5.817, -6.427], [3.777, 3.634, -6.427], [2.52, 1.455, -6.425], [2.518, 5.813, -6.426], [5.034, 1.455, -6.423], [-0.0, 1.458, -6.422], [-2.519, 5.813, -6.421], [-1.26, 2.183, -5.91], [1.26, 2.181, -5.91], [2.517, 0.002, -5.909], [3.776, 2.182, -5.909], [0.001, 4.362, -5.915], [1.26, 6.541, -5.912], [-0.002, 0.003, -5.909], [2.518, 4.359, -5.913], [5.035, 4.36, -5.908], [-1.259, 2.178, -4.369], [1.259, 2.179, -4.37], [1.257, 6.541, -4.37], [3.776, 2.181, -4.368], [-1.259, 6.542, -4.366], [0.001, 4.363, -4.373], [7.554, -0.001, -4.367], [2.518, 4.358, -4.371], [-2.521, 4.36, -4.366], [5.036, 2.906, -3.854], [3.773, 5.088, -3.853], [6.293, 0.724, -3.855], [-0.001, 2.909, -3.856], [-1.26, 5.087, -3.856], [1.258, 0.727, -3.853], [2.516, 2.906, -3.854], [1.26, 5.087, -3.856], [3.777, 0.728, -3.854], [5.036, 2.907, -2.313], [3.777, 5.088, -2.313], [6.294, 0.727, -2.313], [0.0, 2.907, -2.313], [-1.259, 5.088, -2.313], [1.259, 0.727, -2.313], [2.518, 2.907, -2.313], [1.259, 5.088, -2.313], [3.777, 0.727, -2.313], [-1.259, 3.634, -1.799], [-2.518, 5.814, -1.799], [0.0, 1.454, -1.799], [1.259, 3.634, -1.799], [0.0, 5.814, -1.799], [2.518, 1.454, -1.799], [3.777, 3.634, -1.799], [2.518, 5.814, -1.799], [5.036, 1.454, -1.799], [-1.259, 3.634, -0.257], [-2.518, 5.814, -0.257], [0.0, 1.454, -0.257], [1.259, 3.634, -0.257], [0.0, 5.814, -0.257], [2.518, 1.454, -0.257], [3.777, 3.634, -0.257], [2.518, 5.814, -0.257], [5.036, 1.454, -0.257], [0.0, 4.361, 0.257], [-1.259, 6.541, 0.257], [1.259, 2.18, 0.257], [2.518, 4.361, 0.257], [1.259, 6.541, 0.257], [3.777, 2.18, 0.257], [5.036, 4.361, 0.257], [0.0, 0.0, 0.257], [-1.259, 2.18, 0.257], [0.0, 4.361, 1.799], [-1.259, 6.541, 1.799], [1.259, 2.18, 1.799], [2.518, 4.361, 1.799], [1.259, 6.541, 1.799], [3.777, 2.18, 1.799], [5.036, 4.361, 1.799], [0.0, 0.0, 1.799], [-1.259, 2.18, 1.799], [1.259, 5.088, 2.313], [3.777, 0.727, 2.313], [2.518, 2.907, 2.313], [3.777, 5.088, 2.313], [6.294, 0.727, 2.313], [5.036, 2.907, 2.313], [-1.259, 5.088, 2.313], [1.259, 0.727, 2.313], [0.0, 2.907, 2.313], [1.259, 5.09, 3.856], [3.777, 0.726, 3.853], [2.516, 2.907, 3.855], [3.777, 5.089, 3.855], [6.293, 0.728, 3.856], [5.032, 2.909, 3.853], [-1.26, 5.091, 3.855], [1.257, 0.729, 3.855], [-0.001, 2.908, 3.856], [-1.262, 3.636, 4.367], [3.775, 3.635, 4.368], [-2.519, 5.817, 4.369], [5.033, 1.456, 4.368], [-0.001, 5.816, 4.371], [2.519, 5.816, 4.369], [2.518, 1.453, 4.368], [-0.001, 1.455, 4.374], [1.258, 3.636, 4.372], [-1.26, 3.632, 5.908], [-2.517, 5.815, 5.91], [3.778, 3.633, 5.908], [5.037, 1.453, 5.909], [2.522, 5.813, 5.911], [-0.002, 5.813, 5.912], [2.516, 1.452, 5.908], [1.26, 3.63, 5.914], [0.002, 1.453, 5.917], [1.26, 6.54, 6.423], [-0.001, 4.357, 6.423], [-1.261, 6.544, 6.426], [3.779, 6.54, 6.429], [5.035, 4.361, 6.422], [3.776, 2.179, 6.42], [2.522, 4.358, 6.425], [1.262, 2.178, 6.43], [6.294, 2.179, 6.427], [1.261, 6.541, 7.962], [-0.001, 4.356, 7.96], [-1.262, 6.542, 7.965], [5.033, 4.359, 7.962], [2.522, 4.357, 7.965], [3.777, 2.18, 7.961], [0.001, 0.002, 7.973], [6.291, 2.175, 7.967], [1.258, 2.177, 7.972], [1.262, 5.082, 8.468], [-1.259, 5.089, 8.473], [-0.003, 2.899, 8.479], [3.777, 0.727, 8.482], [5.036, 2.902, 8.489], [3.783, 5.088, 8.492], [2.523, 2.903, 8.49], [6.294, 0.724, 8.492], [1.259, 0.728, 8.493], [1.265, 5.079, 9.978], [-1.259, 5.096, 9.996], [-0.008, 2.903, 10.012], [3.778, 0.732, 10.016], [5.032, 2.912, 10.028], [6.289, 0.727, 10.034], [3.787, 5.088, 10.038], [2.525, 2.906, 10.034], [1.256, 0.734, 10.045], [0.033, 5.798, 10.526], [-1.246, 3.656, 10.551], [2.512, 5.793, 10.552], [-2.496, 5.82, 10.56], [2.526, 1.451, 10.555], [1.256, 3.625, 10.55], [5.034, 1.444, 10.584], [-0.012, 1.455, 10.574], [3.789, 3.635, 10.592], [0.124, 5.729, 11.851], [-1.24, 3.78, 11.89], [2.43, 5.71, 11.901], [1.149, 3.646, 11.887], [4.958, 1.389, 11.949], [3.864, 3.668, 11.966], [2.512, 1.474, 11.958], [-2.453, 5.818, 11.976], [-0.029, 1.481, 11.992], [6.079, 2.404, 12.988], [2.464, 3.086, 12.982], [3.661, 6.383, 12.985], [-0.951, 6.49, 13.019], [1.921, 2.58, 15.278], [6.098, 2.566, 15.408], [3.437, 0.018, 15.372], [-0.075, 0.091, 15.373], [1.682, 5.064, 15.648], [-2.195, 4.862, 15.943], [3.911, 1.984, 16.951], [0.339, 1.885, 17.239], [0.39, 6.088, 18.099], [-3.45, 5.896, 18.156], [-1.705, 3.272, 18.236], [2.143, 3.629, 18.026], [6.051, 0.829, 19.392], [2.174, 0.887, 19.229], [3.979, 4.085, 20.026], [0.337, 4.176, 19.935], [4.0, 0.214, 21.025], [0.425, 0.079, 21.128], [-1.571, 2.814, 21.102], [2.124, 2.66, 21.155], [2.184, 5.07, 22.146], [-1.264, 5.069, 22.583]]}}], "notes_on_the_results": {"notes": ["the search could add or remove atoms at the chemical potentials given, as if from a reservoir, and the interface energy includes what that gained; had the two crystals been their only source, with pure elements left over, the same cells would give −3.22 J/m², or less if those elements reacted in turn"]}, "run_times": ["structure search with the learned potential PET-MAD, 2 runs (252 atoms): 1,445 to 1,931 s each on 16 vCPUs (AMD EPYC).", "r²SCAN relaxation in our DFT code, 2 runs (252 atoms): 529 to 649 s each on 16 vCPUs (AMD EPYC, Intel Xeon).", "r²SCAN single point in our DFT code, 2 runs (252 atoms): 978 to 1,321 s each on 16 vCPUs (Intel Xeon)."]}